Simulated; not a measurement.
{"material": "amorphous La₄₀Ta₃₆Nb₂₄ oxide", "family": "optical oxide films and glasses", "design": {"base": "Ta", "second": "Nb", "second_percent": 24, "third": "La", "third_percent": 40, "fourth": null, "fourth_percent": 0}, "nominal_atomic_percent": {"La": 12.9, "Nb": 7.74, "O": 67.74, "Ta": 11.61}, "method": "One cell of this glass, which learned potentials quenched from the melt and DFT then relaxed. One cell's values scatter about the glass's. Springs kept the hot anions from pairing. So fast a quench leaves more disorder than a real glass has, and the composition may really crystallise or unmix. VASP then calculated the cells in r²SCAN+rVV10 at one k-point, without spin. A cell counts as relaxed if no force is over 0.15 eV/Å. A learned potential proposes how the ions follow a strain or a field, and directions in which it slides are pinned. That can leave one cell's modulus a fifth too high. The moduli are Voigt's averages, an upper bound. Neighbours are counted within 1.32 times the cation's usual distance to its three nearest anions, and their means are over the cations. The mean bond length averages each kind of bond's median. The formation energy is from the elements' crystals and molecules, whose runs had their own cutoff and k-meshes, with no correction. The electrons' responses are plain r²SCAN's. The spectrum is of independent electrons on a finer mesh, with the empty bands raised by HSE06's shift. Tauc's line is fitted where α is 30,000 to 200,000 per cm, and no gap is given where it ends well below the cells' lowest transitions. The index is at 633 nm, from ε∞ in a finite field, with that spectrum's dispersion.", "check_against_measurements": {"summary": "Against measurements on dense films and bulk glasses of oxides and oxynitrides, this method's mean error, and its root-mean-square error in a change, were: density 1% low and 5% (45 cases); Young's modulus 18% low and 21% (29 cases); index 1% high and 3% (34 cases); dielectric constant κ 3% low and 37% (76 cases); Tauc gap 13% low and 23% (31 cases, and 1 with no value). Over amorphous materials of all sorts, they were 1% high and 2% for 50 bond lengths, and 1% high and 13% for 53 coordination numbers. No formation energy or thermal conductivity was compared.", "properties": {"density": {"bar": "met", "least_change_taken_as_resolved": "12%"}, "Young's modulus": {"bar": "missed, with an error in a change of 21% (23% among films), against a bar of 11% and 64% for predicting no change", "least_change_taken_as_resolved": "26%"}, "refractive index": {"bar": "missed, with an error in a change of 4.1% among films, against a bar of 3.5% and 19% for predicting no change", "least_change_taken_as_resolved": "7%"}, "dielectric constant κ": {"bar": "missed, with an error in a change of 37% (45% among films), against a bar of 15% and 90% for predicting no change", "least_change_taken_as_resolved": "57%"}, "Tauc gap": {"bar": "missed, with an error in a change of 23%, against a bar of 9% and 39% for predicting no change", "least_change_taken_as_resolved": "26%"}, "mean bond length": {"bar": "missed, with an error in a change of 2.7% among films, against a bar of 2% and 22% for predicting no change", "least_change_taken_as_resolved": "4%"}, "mean coordination number": {"bar": "missed, with an error in a change of 13% (15% among films), against a bar of 10% and 69% for predicting no change", "least_change_taken_as_resolved": "17%"}}}, "known_limit": "In the comparison with measurements, five of nine films with much La or Zr had a calculated κ of 1.6 to 1.8 times the measured one, though two of LaLuO₃ had a third too little. So a rise in κ that comes from adding either may not be real.", "atoms_in_the_cell": {"La": 13, "Nb": 8, "O": 67, "Ta": 11}, "density_g_per_cm3": 6.501, "youngs_modulus_gpa": 85.096, "mean_coordination": 6.562, "mean_bond_length_angstrom": 2.223, "formation_energy_ev_per_atom": -3.328, "bulk_modulus_gpa": 82.033, "shear_modulus_gpa": 32.06, "failures": [], "structure_from_the_learned_potential": {"cubic_cell_side_angstrom": 11.416, "positions_angstrom": {"La": [[10.438, 6.701, 7.746], [2.628, 6.365, 5.891], [5.947, 8.414, 5.904], [0.078, 11.161, 9.393], [3.223, 9.627, 3.434], [9.675, 7.839, 0.027], [0.749, 3.328, 7.95], [8.386, 3.584, 2.44], [0.564, 3.151, 0.898], [8.816, 0.097, 0.471], [4.548, 9.484, 10.801], [6.992, 4.416, 6.916], [0.669, 1.186, 4.223]], "Nb": [[8.617, 1.641, 8.602], [3.119, 0.827, 10.101], [6.43, 0.69, 6.647], [10.994, 4.522, 4.49], [3.59, 3.884, 10.453], [3.507, 2.06, 2.382], [6.309, 8.082, 2.401], [5.24, 5.145, 3.507]], "O": [[3.394, 1.899, 4.476], [7.0, 9.98, 10.604], [0.149, 3.06, 5.575], [9.425, 4.972, 5.951], [10.797, 7.476, 1.948], [2.169, 7.508, 3.759], [4.498, 0.34, 11.206], [3.575, 5.411, 9.226], [3.106, 7.823, 9.413], [3.039, 2.52, 0.452], [5.475, 2.544, 6.612], [1.394, 1.749, 9.652], [10.398, 1.608, 8.101], [1.111, 9.9, 7.671], [10.005, 4.27, 0.602], [6.254, 5.581, 9.18], [1.911, 10.944, 11.009], [4.96, 4.614, 11.347], [10.388, 4.578, 9.15], [10.991, 11.039, 2.805], [8.865, 8.513, 8.87], [0.46, 5.747, 5.601], [8.97, 2.139, 10.55], [5.697, 9.668, 3.887], [10.498, 2.976, 3.159], [5.14, 7.11, 3.864], [4.783, 0.495, 2.63], [9.049, 11.158, 9.326], [9.441, 5.451, 3.506], [1.908, 6.602, 0.527], [6.951, 0.52, 4.793], [0.7, 5.271, 2.952], [1.684, 4.497, 10.46], [8.401, 6.043, 10.373], [3.427, 10.951, 8.781], [7.976, 1.95, 6.772], [5.251, 7.207, 10.795], [11.18, 1.004, 0.525], [1.249, 5.976, 8.115], [1.535, 9.082, 1.766], [9.983, 7.732, 5.649], [6.802, 4.604, 4.347], [1.974, 10.767, 5.091], [2.16, 1.162, 6.968], [7.656, 7.785, 3.845], [7.43, 4.193, 0.334], [4.759, 8.777, 1.631], [7.184, 10.239, 6.889], [7.945, 3.49, 8.814], [2.146, 0.314, 2.285], [7.524, 6.673, 6.383], [6.843, 0.579, 8.573], [4.025, 2.498, 9.294], [0.093, 7.344, 9.949], [7.352, 9.96, 2.008], [4.797, 3.436, 2.515], [10.657, 9.966, 0.088], [5.96, 6.017, 1.84], [2.805, 3.79, 6.79], [5.855, 8.594, 8.55], [4.847, 6.469, 6.976], [1.881, 2.818, 2.797], [7.613, 1.229, 2.179], [3.534, 8.923, 6.209], [3.831, 4.886, 4.591], [7.442, 7.511, 0.855], [4.571, 0.192, 6.468]], "Ta": [[2.643, 10.488, 6.849], [1.774, 6.498, 9.904], [1.132, 7.016, 2.219], [7.578, 9.825, 8.847], [9.025, 4.175, 10.402], [4.91, 6.84, 8.823], [6.505, 11.332, 3.068], [3.597, 2.211, 6.27], [0.672, 10.776, 1.327], [8.758, 6.636, 4.911], [6.593, 5.914, 11.306]]}}, "structure_relaxed_by_dft": {"cubic_cell_side_angstrom": 11.275, "positions_angstrom": {"La": [[9.98, 7.04, 7.875], [2.567, 6.262, 5.941], [6.112, 8.247, 5.904], [11.116, 10.801, 9.336], [3.329, 9.396, 3.567], [9.64, 7.545, 0.327], [0.528, 3.307, 7.638], [7.98, 3.605, 2.536], [0.428, 3.189, 0.699], [9.112, 0.232, 1.005], [3.931, 9.263, 10.947], [7.011, 4.362, 6.926], [0.688, 0.914, 4.116]], "Nb": [[8.45, 1.699, 8.823], [2.921, 0.909, 9.975], [6.389, 0.786, 6.603], [10.862, 4.252, 4.135], [3.522, 3.914, 10.183], [3.426, 1.82, 2.099], [6.299, 7.902, 2.473], [5.023, 4.979, 3.442]], "O": [[3.263, 1.854, 4.341], [6.245, 9.911, 10.522], [0.001, 2.774, 5.292], [9.276, 4.63, 5.424], [10.993, 7.548, 2.168], [2.306, 7.217, 3.669], [3.866, 0.653, 0.333], [3.459, 5.412, 8.943], [3.012, 7.773, 9.131], [2.816, 2.815, 0.324], [5.394, 2.614, 6.473], [1.265, 1.634, 9.514], [10.145, 1.44, 8.109], [1.12, 9.717, 7.696], [10.307, 5.077, 0.128], [6.133, 5.553, 9.064], [1.806, 10.565, 10.745], [4.967, 4.52, 11.097], [9.906, 4.679, 8.512], [10.827, 10.663, 2.682], [8.796, 8.868, 8.985], [0.632, 5.334, 5.141], [9.439, 2.509, 10.583], [5.748, 9.509, 3.976], [10.168, 2.838, 2.749], [5.136, 6.972, 3.882], [4.736, 0.387, 2.734], [8.661, 0.015, 9.869], [9.431, 5.49, 3.171], [2.065, 6.387, 0.318], [7.023, 0.559, 4.814], [0.778, 4.985, 2.532], [1.506, 4.415, 9.934], [8.227, 6.217, 10.069], [3.493, 10.857, 8.777], [7.887, 2.031, 6.905], [5.092, 7.188, 10.658], [0.06, 0.837, 0.591], [0.999, 6.066, 7.817], [1.99, 8.794, 1.524], [10.252, 7.516, 5.558], [6.553, 4.458, 4.351], [1.934, 10.482, 5.116], [2.106, 1.109, 6.872], [7.711, 7.673, 3.888], [7.577, 4.353, 0.386], [4.831, 8.716, 1.727], [7.076, 10.223, 6.94], [7.607, 3.397, 9.067], [2.194, 11.271, 2.366], [7.87, 6.582, 6.424], [6.684, 0.66, 8.607], [3.956, 2.428, 9.137], [0.059, 7.411, 9.846], [7.45, 9.865, 2.101], [4.658, 3.286, 2.392], [10.558, 9.681, 0.166], [5.842, 5.911, 1.823], [2.639, 3.74, 6.721], [5.887, 8.463, 8.373], [4.939, 6.334, 6.828], [1.74, 2.445, 2.542], [7.438, 1.317, 2.226], [3.618, 8.812, 6.225], [3.608, 4.75, 4.496], [7.354, 7.421, 0.88], [4.509, 0.273, 6.405]], "Ta": [[2.656, 10.338, 6.878], [1.65, 6.414, 9.606], [1.356, 6.767, 2.105], [7.221, 9.938, 8.988], [9.04, 4.406, 10.204], [4.831, 6.867, 8.659], [6.48, 11.163, 3.121], [3.515, 2.191, 6.119], [0.819, 10.369, 1.272], [8.949, 6.518, 4.778], [6.467, 5.906, 11.102]]}}, "run_times": ["melt and quench on the learned potential PET-MAD-S 1.6 (with VASP's single points, to correct its pressure), 6 runs (99 to 100 atoms): 4,170 to 5,078 s each on 4 vCPUs (Intel Xeon).", "r²SCAN+rVV10 relaxation in VASP, 6 runs (99 to 100 atoms): 1,558 to 4,503 s each on 16 vCPUs (AMD EPYC).", "r²SCAN response to a field in VASP, 4 runs (99 to 100 atoms): 3,060 to 4,187 s each on 16 vCPUs (AMD EPYC, Intel Xeon).", "r²SCAN+rVV10 force constants in VASP, 4 runs (99 to 100 atoms): 716 to 1,283 s each on 16 vCPUs (AMD EPYC, Intel Xeon).", "r²SCAN+rVV10 elastic constants in VASP, 6 runs (99 to 100 atoms): 1,280 to 1,874 s each on 16 vCPUs (AMD EPYC, Intel Xeon).", "HSE06 levels in VASP, 4 runs (99 to 100 atoms): 424 to 505 s each on 16 vCPUs (AMD EPYC).", "r²SCAN optical spectrum in VASP, 4 runs (99 to 100 atoms): 866 to 1,500 s each on 16 vCPUs (AMD EPYC, Intel Xeon)."]}